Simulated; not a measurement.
{"formula": "C10H22Cl2CuN2O8S2", "space_group": "P-1", "property": "refractive index and optical absorption", "method": {"name": "r²SCAN+rVV10 by independent particles, moved to HSE06's gap, without excitons, local fields, phonons or spin–orbit coupling", "program": "dft", "known_error": "We have no test on magnets, and in our tests on 54 other crystals with direct gaps over 1.2 eV, it missed the refractive index measured below the gap by 3% on average."}, "notes": ["In a magnet one shift for all transitions is crude, and those within an ion's own shell, which colour many such crystals, are missing. Local fields, which are strong in a molecule or a molecular ion, would lower the index most along its bonds, and can halve the birefringence, though they hardly changed a carbonate's.", "The onsets share the error of HSE06's gap. In our tests on nine magnetic oxides of copper, HSE06's gap was always wider than the measured one, by 1.4 eV on average.", "Coordinates of k are in the reciprocal axes of the conventional cell.", "The remaining notes are on the crystal's structure and ground state.", "Without a U, the gap in r²SCAN+rVV10 of a compound with moments on an open d shell can be several times too narrow.", "r²SCAN+rVV10 can choose the wrong magnetic order, or give one to a crystal that really has none."], "caution": "The crystal's structure or ground state is in some doubt; see the notes after the results.", "values": {"refractive_index_at_long_wavelengths": 1.7, "electronic_permittivity": 2.87, "refractive_index_at_589_nm": 1.72, "refractive_index_at_589_nm_by_polarisation": {"at 24° from b": 1.66, "at 45° from a": 1.74, "at 26° from c": 1.76}, "birefringence_at_long_wavelengths": 0.085, "birefringence_at_589_nm": 0.104, "abbe_number": 33, "onset_of_direct_absorption_at_1_per_μm_eV": 3.81, "onset_above_band_gap_eV": 1.16, "onset_of_direct_absorption_at_10_per_μm_eV": 3.92, "direct_absorption_at_589_nm_per_μm": 0, "efficiency_of_an_ideal_solar_cell_0.5_μm_thick_by_direct_absorption_percent": 0.1}, "structure": {"cell": {"a": 6.844, "b": 8.028, "c": 9.39, "alpha": 98.33, "beta": 111.37, "gamma": 110.43}, "sites": [["N", "2i", 0.2528, 0.242, 0.1738], ["H", "2i", 0.0227, 0.0734, 0.6655], ["H", "2i", 0.0537, 0.3335, 0.3636], ["H", "2i", 0.1941, 0.2617, 0.522], ["H", "2i", 0.2031, 0.9769, 0.6252], ["H", "2i", 0.1868, 0.3371, 0.1518], ["H", "2i", 0.3109, 0.3245, 0.9159], ["H", "2i", 0.3647, 0.1354, 0.3628], ["H", "2i", 0.4225, 0.697, 0.035], ["H", "2i", 0.4638, 0.3792, 0.421], ["H", "2i", 0.4228, 0.5466, 0.783], ["H", "2i", 0.4324, 0.7697, 0.7868], ["Cu", "1a", 0, 0, 0], ["C", "2i", 0.085, 0.9661, 0.6799], ["C", "2i", 0.1172, 0.2289, 0.3912], ["C", "2i", 0.3115, 0.2468, 0.3436], ["C", "2i", 0.418, 0.2598, 0.9791], ["C", "2i", 0.4701, 0.3035, 0.1547], ["O", "2i", 0.0255, 0.4911, 0.8361], ["O", "2i", 0.1744, 0.8172, 0.1642], ["O", "2i", 0.1909, 0.7596, 0.4083], ["O", "2i", 0.3869, 0.6542, 0.2808], ["S", "2i", 0.2515, 0.0078, 0.8923], ["Cl", "2i", 0.1815, 0.6849, 0.255]], "relaxed_in": "r²SCAN+rVV10", "starting_structure": "a measured one from the Crystallography Open Database"}, "ground_state": {"method": "r²SCAN+rVV10", "program": "dft", "energy_above_hull_meV_per_atom": 531, "magnetic_order": "ferromagnetic", "kind_of_order_is_decided_in_this_method": false}, "notes_on_the_results": {"notes": ["Every transition is moved up by 1.28 eV, which makes the least direct gap 3.81 eV, as in HSE06. The band gap in HSE06 is 2.65 eV, and without a phonon or the flip of a spin nothing is absorbed between the two.", "The transition across r²SCAN+rVV10's least direct gap, at a point near k = (0.2, 0.36, −0.57), is weak: its Kane energy 2|p|²/m is 0.10 eV, as a mean over polarisations. The first transition at that point whose mean Kane energy is 1 eV or more lies 1.21 eV higher.", "Some polarisation reaches 1 per μm at 3.81 eV, and at 6.00 eV all of them do, a spread of 2.19 eV. The first polarisation lies at 20° from a and the last at 55° from c, 88° apart. In between, the strongest absorption falls back to 0.08 per μm, at 4.42 eV.", "Up to 11 eV, the mean ε₂, smoothed by 0.1 eV, has peaks of 0.93 at 4.0 eV, 0.89 at 5.1 eV, 0.33 at 6.0 eV and 3.8 at 10.2 eV.", "Sunlight (AM1.5G) offers 4.5 mA/cm² above the band gap of 2.65 eV, of which a film 500 nm thick on a mirror, with no reflection at its front, absorbs 0.1 by direct transitions. With only the radiative loss of a perfect absorber with that gap, a film's efficiency would be 0.1%.", "The remaining notes are on the crystal's structure and ground state.", "The magnetic order is undecided, since the lowest states are too close to rank with confidence.", "The gap depends on the order: in r²SCAN+rVV10 and on the same k-points, another state, with opposed spins and no net moment, has a gap that is 0.06 eV wider."]}, "run_times": {"this_property": ["HSE06 single point with band energies (47 atoms, 3×3×3 k-mesh, bands at 8 k-points, spin-polarised): 77 s on 32 vCPUs (AMD EPYC).", "r²SCAN+rVV10 single point with independent-particle optics (47 atoms, 100 k-points, 50-point k-mesh for the optics, 191 bands, k·p interpolation between the k-points, spin-polarised): 95 s on 16 vCPUs (AMD EPYC).", "r²SCAN+rVV10 single point with independent-particle optics (47 atoms, 100 k-points, 1 k-point for the optics, 65 empty bands, spin-polarised): 95 s on 16 vCPUs (AMD EPYC).", "Together these used 92 vCPU-minutes."]}}